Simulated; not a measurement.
{"formula": "Pb0.491Ba0.509S", "space_group": "Fm-3m", "property": "random alloy", "of": {"alloy": "Pb1-xBaxS", "x": 0.509}, "method": {"name": "r²SCAN+rVV10 on a special quasirandom cell of 110 atoms, at 0 K and without the entropy of mixing; the gap is HSE06's without spin–orbit coupling, self-consistent on one k-point, plus what a dense mesh adds in the end members, and with degenerate band edges averaged", "program": "The DFT code, and icet 4.0 for the arrangement", "known_error": "In our tests on seven alloys with a gap and no moments, whose interaction parameters were between 0 and 0.25 eV, those lay 0.03 eV from measured or fitted values on average, usually above."}, "notes": ["The distances are means over each shared site's 6 nearest atoms.", "The formation energy is relative to fcc Pb, bcc Ba and orthorhombic S₈.", "Our list of phases has no other structure of this formula, so none was compared."], "values": {"band_gap_eV": null, "end_members_gaps_in_this_structure_eV": {"PbS": 0.8, "BaS": 3.12}, "mixing_energy_meV_per_atom": 12.7, "interaction_parameter_eV_per_shared_site": 0.102, "formation_energy_eV_per_atom": -1.563, "density_g_per_cm3": 5.71, "volume_Å3_per_atom": 29.6, "volume_above_vegards_law_percent": 0.8, "mean_nearest_neighbour_distances_Å": {"Pb–S": 3.05, "Ba–S": 3.14}}, "structure": {"cell": {"a": 6.187}, "sites": [[{"Pb": 0.491, "Ba": 0.509}, "4a", 0, 0, 0], ["S", "4b", 0.5, 0.5, 0.5]], "relaxed_in": "r²SCAN+rVV10", "starting_structure": "one between the relaxed PbS and BaS, both begun in the structure of PbS, which is a measured one from the Crystallography Open Database"}, "ground_state": {"method": "r²SCAN+rVV10", "program": "dft", "energy_above_hull_meV_per_atom": 13}, "notes_on_the_results": {"notes": ["Its gap in HSE06 has no value. Taken as they stand, this cell's levels give 2.67 eV, but that is 0.7 eV above the line between the end members' gaps, and so small a cell probably lacks the clusters that would narrow it.", "The structure is the supercell's average, in PbS's symmetry, and the atoms lie up to 0.24 Å from its sites. A learned potential took the relaxation's first steps, and DFT finished it."]}, "run_times": {"this_property": ["r²SCAN+rVV10 single point, 7 runs (2 atoms): from 3 s (6×6×6 k-mesh) to 11 s (440 k-points) on 4 vCPUs, summing to 43 s.", "r²SCAN+rVV10 relaxation, 5 runs (2 atoms): from 5 s (7×7×7 k-mesh, 5 steps) to 6 s (5×5×5 k-mesh, 2 steps) on 4 vCPUs, summing to 28 s.", "r²SCAN+rVV10 relaxation (110 atoms, 2×2×2 k-mesh, 6 steps): 4.2 min on 16 vCPUs (AMD EPYC).", "r²SCAN+rVV10 single point with band energies, 7 runs (2 atoms): from 3 s (432 k-points, bands at 12 k-points) to 9 s (432 k-points, bands at 97 k-points) on 4 vCPUs, summing to 41 s.", "r²SCAN+rVV10 single point with band energies (110 atoms, 1 k-point, bands at 7 k-points): 67 s on 16 vCPUs (AMD EPYC).", "r²SCAN+rVV10+SOC single point with band energies, 4 runs (2 atoms): from 3 s (6×6×6 k-mesh, bands at 7 k-points) to 9 s (55 k-points, bands at 3 k-points) on 4 vCPUs, summing to 25 s.", "r²SCAN+rVV10+SOC single point with band energies (110 atoms, 1 k-point, bands at 1 k-point): 2.2 min on 16 vCPUs (AMD EPYC).", "The learned potential PET-MAD, first guess at the structure, which DFT may not use (2 atoms): 12 s on 4 vCPUs (Intel Xeon).", "The learned potential PET-MAD, relaxations of the shaken end members, with the choice of their supercell (110 atoms): 27 s on 4 vCPUs (Intel Xeon).", "HSE06 single point with band energies, 4 runs (2 atoms, bands at 3 k-points): from 6 s (5×5×5 k-mesh) to 13 s (55 k-points) on 16 vCPUs (AMD EPYC), summing to 35 s.", "icet and the learned potential PET-MAD, search for a special quasirandom structure, and its relaxation to start DFT from (110 atoms): 47 s on 4 vCPUs (Intel Xeon).", "HSE06 single point with unfolded bands (110 atoms, 1 k-point, bands at 2 k-points): 40 min on 32 vCPUs (AMD EPYC).", "Together these used 24 vCPU-hours.", "Of these, the runs added for a random alloy's supercell (methods run: r²SCAN+rVV10, a learned potential, HSE06, r²SCAN+rVV10+SOC) used 24 vCPU-hours.", "A calculation may also rest on runs that weren't added for it.", "Its runs, timed or not, include those on its pure end members."]}}